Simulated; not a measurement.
{"step": "Ni(EtCp)* → Ni(cyclo[C(CHCH3)CHCHCHCH])* + H*", "abbreviations": {"EtCp": "ethylcyclopentadienyl, C7H9"}, "face": "NiSi₂(111)", "about": "Part of a network of reactions for the thermal atomic layer deposition of NiSi2 on itself. The slab was cut from the crystal at rev-vdW-DF2's lattice (a = 5.437 Å), and is 10.9 Å thick, with its lowest 50% of atoms held and Si outermost. In rev-vdW-DF2 it had the lowest surface energy of 18 endings of 9 low-index faces that aren't polar, each in its smallest cell, at chemical potentials midway between those of the film's equilibria with its two neighbouring solids. In rev-vdW-DF2's tests of this slab with Cl, CO and an adatom, a finer k-mesh than the energies' moved an energy of adsorption by up to 0.02 eV (2.5%), a wider cell (where the site was the same) by 0.009 eV (1.1%), and more held layers by 0.01 eV (1.2%), where the percentages are of those energies' mean size.", "method": "Plane-wave PAW DFT in our DFT code. rev-vdW-DF2 made the structures and vibrations, from starts that learned potentials proposed, and r²SCAN+rVV10, optB88-vdW and RPBE are single points on those structures. optB88-vdW is close kin to rev-vdW-DF2, so their agreement shows little, and RPBE has no dispersion, so it binds large fragments too weakly. A star marks what is adsorbed. Each fragment is alone in its cell on a clean face, where a film that grows is crowded and rough. Energies are electronic, with no zero-point energy unless they say so. The slab is Ni36Si72, with its lowest 54 atoms held, in a cell of 1.15 nm² by 30 Å, with a dipole correction. Its k-mesh is 2×2 shifted for structures and 3×3 shifted for energies, which are extrapolated from a Gaussian smearing of 0.2 eV. Each energy had a search for lower electronic states. rev-vdW-DF2's also tested for a magnet, and the other methods have spin only where it found one. Wavenumbers are with the slab held still, so by the reduced mass the stretch of a bond to one of its atoms is too low, by up to about half where that atom is much the lighter. Reactants and products are each at their lowest found, and apart, from runs that aren't among those timed here. Atoms count as bonded within 1.22 times the sum of their covalent radii plus 0.1 Å, and hollows of different stacking aren't told apart.", "search": "The learned potential PET-MAD began 18 scans and 40 guesses with the bonds half made, and refined the lowest, which it also tried at 24 other places. Another learned potential climbed from 32 copies of the lowest tops. DFT tried 4 of the lowest paths, and a lower one may exist. Moves between sites and conformers are taken to be faster than the step. One calculator jumped between all these structures, which is the likely cause of any warning on its trajectory's energy.", "known_errors": ["Against 15 barriers of small molecules on Ru, Rh, Ir and NiAl, derived from measurements (three are those of functionals that match molecular beams, one of them RPBE), the mean absolute error was 0.41 eV (46% of the mean size) in rev-vdW-DF2, 0.50 (55%) in r²SCAN+rVV10, 0.35 (39%) in optB88-vdW and 0.16 (18%) in RPBE. On average rev-vdW-DF2 put the 7 from the gas 0.56 eV (77%) too low, the 5 splittings on the surface 0.29 eV (31%) too low and the 3 recombinations 0.28 eV (22%) too high. In rev-vdW-DF2, 29 differences between them of over 0.2 eV (0.87 on average) were 58% off, and 86% had the right sign. So rev-vdW-DF2 missed our pass mark (0.2 eV and 25%, with differences under 50% off and 85% right in sign). RPBE met it. Trends between faces are barely tested. No measured case had a halogen, a precursor or a large ligand, or was on Mo or a silicide.", "In all 26 whole reactions that were checked against tabulated enthalpies (of metal halides, carbonyls and RuO₄), all four methods put the way from the gaseous precursor to the film too far uphill, by a mean 1.6 to 1.9 eV a molecule (47% to 57% of the mean size). Their spread doesn't show this error, and how it's shared among the steps is unknown.", "A random 162 steps were searched again on PET-MAD alone, about three times as hard and from another seed. In rev-vdW-DF2 its top was over 0.1 eV lower (about 14% of a typical barrier) in 24, and that much higher in 11. Only 10 of the lower ones were converged saddles that lead to the products, and those were at most 0.5 eV lower.", "As a test of the program alone, VASP made r²SCAN+rVV10 single points on the same structures for 1099 steps of smaller fragments without spin. Its barriers differed from our DFT code's by a mean 0.004 eV (0.6% of their mean size), and by at most 0.03."], "outcome": "The top is a saddle that was converged on DFT's forces, with a negative curvature along its mode. DFT relaxations from its two sides gave the structures before and after it. Those could stop at 0.05 eV/Å, so either may be a shelf and no true minimum.", "top_above_the_reactants_eV": {"rev-vdW-DF2": 0.93, "r²SCAN+rVV10": 0.99, "optB88-vdW": 0.92, "RPBE": 0.94, "range": "0.07 eV, 7% of their mean size (0.07 eV without RPBE)"}, "reaction_energy_eV": {"rev-vdW-DF2": -0.09, "r²SCAN+rVV10": -0.2, "optB88-vdW": -0.13, "RPBE": 0.06, "range": "0.26 eV, 217% of their mean size (0.11 eV without RPBE)", "signs": "differ, but only by RPBE's"}, "rates": {"about": "By transition-state theory, at kT/h over the highest in free energy of the top and the two sides, with no tunnelling, diffusion or count of equivalent paths. Where two fragments meet, a constant is per site, and is to be multiplied by both coverages. The adsorbate's atoms vibrate harmonically on a rigid slab, with imaginary modes and those under 50 cm⁻¹ raised to that, which understates the entropy of what is loosely bound.", "°C": [200, 300, 400], "forward": {"rev-vdW-DF2_zero_point_change_to_the_top_eV": -0.17, "rev-vdW-DF2_prefactor_over_the_top_at_300_°C_per_s": "1.6e+13", "log10_rate_constant_per_s": {"rev-vdW-DF2": [5.0, 6.5, 7.6], "r²SCAN+rVV10": [4.4, 6.0, 7.2], "optB88-vdW": [5.1, 6.6, 7.7], "RPBE": [4.9, 6.4, 7.5], "range": [0.7, 0.6, 0.5], "range_without_RPBE": [0.7, 0.6, 0.5]}}, "backward": {"rev-vdW-DF2_zero_point_change_to_the_top_eV": -0.05, "rev-vdW-DF2_prefactor_over_the_top_at_300_°C_per_s": "5.3e+13", "log10_rate_constant_per_s": {"rev-vdW-DF2": [3.2, 5.1, 6.4], "r²SCAN+rVV10": [1.5, 3.7, 5.2], "optB88-vdW": [3.0, 4.9, 6.3], "RPBE": [4.8, 6.4, 7.5], "range": [3.3, 2.7, 2.3], "range_without_RPBE": [1.7, 1.4, 1.2]}}}, "in_rev-vdW-DF2": {"apart": {"Ni(EtCp)*": "Ni to 3 Ni and 4 Si; C to 1 Si", "Ni(cyclo[C(CHCH3)CHCHCHCH])*": "Ni to 3 Ni and 4 Si; C to 1 Si (×2)", "H*": "H to 1 Si"}, "along_the_path": {"before": {"eV_against_the_top_on_the_structures_mesh": -0.89, "parting_C6–H8_Å": 1.11, "bonded": "Ni to 3 Ni and 4 Si; C to 1 Si"}, "top": {"eV_against_the_top_on_the_structures_mesh": 0.0, "parting_C6–H8_Å": 1.63, "bonded": "Ni to 3 Ni and 4 Si; H to 1 Si"}, "after": {"eV_against_the_top_on_the_structures_mesh": -0.16, "parting_C6–H8_Å": 2.54, "bonded": "Ni to 3 Ni and 4 Si; H to 1 Si"}}, "at_the_top": {"bonds_to_the_slab_Å": {"Ni1–Si(s)": [2.32, 2.33, 2.35, 2.36], "Ni1–Ni(s)": [2.65, 2.66, 2.66], "H8–Si(s)": [1.6]}, "own_bonds_Å": {"C2–C6": 1.5, "C6–C9": 1.39, "C9–C10": 1.45, "C10–C12": 1.39, "Ni1–C14": 2.2, "C12–C14": 1.45, "Ni1–C16": 2.16, "C9–C16": 1.46, "C14–C16": 1.42}, "bader_charge_e": -0.57, "bader_charges_e": {"Ni1": -0.04, "C2": 0.03, "C6": -0.02, "C9": -0.01, "C10": -0.09, "C12": -0.06, "C14": -0.11, "C16": -0.12}, "work_function_eV": {"clean": 4.74, "with_it": 4.12}, "d_band_centre_of_the_bonded_atoms_when_clean_eV": -2.67, "largest_move_of_a_slab_atom_Å": 0.15, "wavenumbers_cm-1": "438i 48 67 76 111 138 165 172 181 200 216 242 289 440 536 559 616 651 712 755 766 801 839 860 872 891 955 996 1011 1034 1056 1075 1186 1246 1305 1320 1350 1363 1367 1428 1434 1445 1584 2927 2980 3011 3033 3108 3113 3125 3132", "structure_Å": "Ni1 0.00 0.00 0.73; C2 -3.78 -0.58 3.28; H3 -4.82 -0.87 3.07; H4 -3.72 -0.28 4.33; H5 -3.54 0.30 2.66; C6 -2.83 -1.72 3.01; H7 -3.16 -2.72 3.33; H8 -3.44 -2.07 1.54; C9 -1.46 -1.54 2.85; C10 -0.47 -2.59 2.82; H11 -0.68 -3.65 2.85; C12 0.79 -2.01 2.80; H13 1.75 -2.54 2.79; C14 0.65 -0.57 2.75; H15 1.44 0.14 2.98; C16 -0.74 -0.27 2.74; H17 -1.17 0.69 3.01; Si(s) 0.03 0.01 -1.59; Ni(s) 1.92 -1.11 -0.73; Ni(s) 0.02 2.22 -0.74; Ni(s) -1.86 -1.10 -0.80; Si(s) 0.00 -2.27 0.06; Si(s) -1.91 1.12 0.02; Si(s) 1.95 1.12 0.05; Si(s) -3.80 -2.21 -0.02"}}, "run_times": ["a search for a fragment's poses with the learned potential PET-MAD (125 atoms): 785 s on 16 vCPUs (AMD EPYC).", "a search for a step's saddles with the learned potential PET-MAD (125 atoms): 2,686 s on 16 vCPUs (Intel Xeon).", "rev-vdW-DF2 search for a saddle and its ends in our DFT code, with the learned potential PET-MAD choosing the steps, 2 runs (125 atoms): 745 to 1,066 s each on 16 vCPUs (AMD EPYC).", "rev-vdW-DF2 relaxation of a slab in our DFT code (108 atoms): 33 s on 16 vCPUs (AMD EPYC).", "rev-vdW-DF2 single point on a slab in our DFT code, with a search for lower electronic states, 3 runs (108 to 125 atoms): 26 to 368 s each on 16 vCPUs (AMD EPYC).", "r²SCAN+rVV10 single point on a slab in our DFT code, with a search for lower electronic states, 2 runs (108 to 125 atoms): 154 to 234 s each on 16 vCPUs (AMD EPYC).", "optB88-vdW single point on a slab in our DFT code, with a search for lower electronic states, 2 runs (108 to 125 atoms): 47 to 72 s each on 16 vCPUs (AMD EPYC).", "RPBE single point on a slab in our DFT code, with a search for lower electronic states, 2 runs (108 to 125 atoms): 34 to 119 s each on 16 vCPUs (AMD EPYC, Intel Xeon).", "searches for saddles and their ends with a learned potential, and not DFT (125 atoms): 31 s on one shared H100.", "rev-vdW-DF2 force constants of an adsorbate by finite differences in our DFT code, 3 runs (125 atoms): 565 to 652 s each on 16 vCPUs (AMD EPYC)."]}